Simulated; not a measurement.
{"formula": "C4H8AgNO2S", "space_group": "P2_12_12_1", "property": "electric field gradients and quadrupole couplings", "method": {"name": "r²SCAN+rVV10", "program": "dft", "known_error": "In our tests on 74 crystals, 83 quadrupole couplings of various elements lay typically 10% from the measured ones, and within 25% four times in five, though small ones can be far off."}, "notes": ["The gradients are for atoms at rest. Vzz is the tensor's principal value of largest size. A coupling is the size of eQVzz/h, for the isotope's tabulated quadrupole moment Q (Stone, IAEA, INDC(NDS)-0833, 2021). A site's number counts its element's sites in the structure's order.", "Our tests had no ²H, and no ¹⁴N in a molecule. Where water or a CH₃, NH₃ or NH₄ group turns, a measured coupling is an average, and can be far smaller.", "The remaining notes are on the crystal's structure and ground state.", "r²SCAN+rVV10 puts Cu's and Ag's filled d levels too high, so such a compound's gap is typically 0.6 to 1.1 eV too narrow, and can close."], "caution": "Some of these results are doubtful; see the notes after them.", "structure": {"cell": {"a": 5.01, "b": 5.61, "c": 22.752}, "sites": [["Ag", "4a", -0.0189, 0.1033, 0.3318], ["C", "4a", 0.0313, 0.9169, 0.9579], ["C", "4a", 0.0268, 0.0357, 0.6762], ["C", "4a", 0.1056, 0.3, 0.8425], ["C", "4a", 0.2036, 0.3337, 0.9056], ["O", "4a", 0.0956, 0.6791, 0.7921], ["O", "4a", 0.2389, 0.9339, 0.1552], ["N", "4a", 0.1764, 0.7712, 0.3037], ["H", "4a", 0.0405, 0.3975, 0.9332], ["H", "4a", 0.0831, 0.7673, 0.9863], ["H", "4a", 0.0488, 0.6613, 0.659], ["H", "4a", 0.038, 0.6378, 0.3027], ["H", "4a", 0.0688, 0.3501, 0.5813], ["H", "4a", 0.099, 0.5395, 0.5184], ["H", "4a", 0.134, 0.536, 0.4061], ["H", "4a", 0.2459, 0.2127, 0.7625], ["S", "4a", 0.162, 0.9307, 0.4404]], "relaxed_in": "r²SCAN+rVV10", "starting_structure": "a measured one from the Crystallography Open Database"}, "values": {"sites": {"Ag": {"Vzz_1e21_V_per_m2": -17.9, "asymmetry": 0.34}, "C1": {"Vzz_1e21_V_per_m2": 2.6, "asymmetry": 0.15}, "C2": {"Vzz_1e21_V_per_m2": 3.79, "asymmetry": 0.37}, "C3": {"Vzz_1e21_V_per_m2": 1.99, "asymmetry": 0.5}, "C4": {"Vzz_1e21_V_per_m2": 2.55, "asymmetry": 0.42}, "O1": {"Vzz_1e21_V_per_m2": -13.7, "asymmetry": 0.25, "isotope": "17O", "quadrupole_coupling_size_MHz": 8.45, "highest_NQR_line_MHz": 2.5}, "O2": {"Vzz_1e21_V_per_m2": 10.4, "asymmetry": 0.96, "isotope": "17O", "quadrupole_coupling_size_MHz": 6.41, "highest_NQR_line_MHz": 1.71}, "N": {"Vzz_1e21_V_per_m2": -6.02, "asymmetry": 0.5, "Vzz_axis": "at 65° to the line to its nearest atom, an H", "isotope": "14N", "quadrupole_coupling_size_MHz": 2.98, "highest_NQR_line_MHz": 2.61}, "H1": {"Vzz_1e21_V_per_m2": 2.7, "asymmetry": 0.03, "isotope": "2H", "quadrupole_coupling_size_MHz": 0.187, "highest_NQR_line_MHz": 0.141}, "H2": {"Vzz_1e21_V_per_m2": 2.8, "asymmetry": 0.04, "isotope": "2H", "quadrupole_coupling_size_MHz": 0.194, "highest_NQR_line_MHz": 0.147}, "H3": {"Vzz_1e21_V_per_m2": 2.59, "asymmetry": 0.03, "isotope": "2H", "quadrupole_coupling_size_MHz": 0.179, "highest_NQR_line_MHz": 0.136}, "H4": {"Vzz_1e21_V_per_m2": 3.29, "asymmetry": 0.12, "isotope": "2H", "quadrupole_coupling_size_MHz": 0.227, "highest_NQR_line_MHz": 0.178}, "H5": {"Vzz_1e21_V_per_m2": 2.73, "asymmetry": 0.03, "isotope": "2H", "quadrupole_coupling_size_MHz": 0.188, "highest_NQR_line_MHz": 0.142}, "H6": {"Vzz_1e21_V_per_m2": 2.73, "asymmetry": 0.03, "isotope": "2H", "quadrupole_coupling_size_MHz": 0.189, "highest_NQR_line_MHz": 0.143}, "H7": {"Vzz_1e21_V_per_m2": 2.65, "asymmetry": 0.05, "isotope": "2H", "quadrupole_coupling_size_MHz": 0.183, "highest_NQR_line_MHz": 0.14}, "H8": {"Vzz_1e21_V_per_m2": 3.35, "asymmetry": 0.1, "isotope": "2H", "quadrupole_coupling_size_MHz": 0.231, "highest_NQR_line_MHz": 0.18}, "S": {"Vzz_1e21_V_per_m2": -23.4, "asymmetry": 0.69, "isotope": "33S", "quadrupole_coupling_size_MHz": 39.3, "highest_NQR_line_MHz": 21.1}}}, "ground_state": {"method": "r²SCAN+rVV10", "program": "dft", "energy_above_hull_meV_per_atom": 172, "magnetic_order": "none"}, "notes_on_the_results": {"notes": ["By Löwdin's projections, N's p orbital along the axis of Vzz holds 1.66 electrons, and the two across it 1.28 each on average. These counts move charge from anions to cations, so they compare only between sites with like neighbours, and to about 0.03 electron. In our tests such counts followed large changes of a gradient, but not always those of about 10%.", "Where the asymmetry is near 1, Vzz's sign and axis say little."]}, "run_times": {"this_property": ["r²SCAN+rVV10 single point with electric field gradients (68 atoms, 60 k-points): 37 s on 16 vCPUs (AMD EPYC).", "r²SCAN+rVV10 single point (68 atoms, 60 k-points): 58 s on 16 vCPUs (AMD EPYC).", "Together these used 25 vCPU-minutes."]}}